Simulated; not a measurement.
{"formula": "FeSeO4", "space_group": "Cmcm", "property": "refractive index and optical absorption", "method": {"name": "r²SCAN+U by independent particles, moved to HSE06's gap, without excitons, local fields, phonons or spin–orbit coupling", "program": "dft", "known_error": "We have no test on magnets, and in our tests on 54 other crystals with direct gaps over 1.2 eV, it missed the refractive index measured below the gap by 3% on average."}, "notes": ["In a magnet one shift for all transitions is crude, and those within an ion's own shell, which colour many such crystals, are missing.", "The onsets share the error of HSE06's gap. In our tests on 44 magnetic insulators of 3d metals, HSE06 missed the measured gap, mostly an edge of absorption, by 0.7 eV on average, and was usually too wide.", "The remaining notes are on the crystal's structure and ground state.", "In our tests on oxides, the gap in r²SCAN with a U missed measured ones by 0.5 eV on average, and was about as often too wide as too narrow.", "r²SCAN+U can choose the wrong magnetic order, or give one to a crystal that really has none."], "structure": {"cell": {"a": 5.547, "b": 8.262, "c": 6.613}, "sites": [["Fe", "4a", 0, 0, 0], ["Se", "4c", 0, 0.3512, 0.25], ["O", "8f", 0, 0.2448, 0.0421], ["O", "8g", 0.2455, 0.468, 0.25]], "relaxed_in": "r²SCAN+U (U = 2.5 eV on Fe)", "starting_structure": "a calculated one from the Materials Project"}, "values": {"refractive_index_at_long_wavelengths": 1.87, "electronic_permittivity": 3.49, "refractive_index_at_589_nm": 1.91, "refractive_index_at_589_nm_by_polarisation": {"along a": 1.92, "along b": 1.89, "along c": 1.92}, "birefringence_at_long_wavelengths": 0.027, "birefringence_at_589_nm": 0.027, "abbe_number": null, "onset_of_direct_absorption_at_1_per_μm_eV": 3.5, "onset_above_band_gap_eV": 0.87, "onset_of_direct_absorption_at_10_per_μm_eV": 5.13, "direct_absorption_at_589_nm_per_μm": 0, "efficiency_of_an_ideal_solar_cell_0.5_μm_thick_by_direct_absorption_percent": 2.1}, "ground_state": {"method": "r²SCAN+U", "program": "dft", "energy_above_hull_meV_per_atom": 76, "magnetic_order": "antiferromagnetic"}, "notes_on_the_results": {"notes": ["Every transition is moved up by 0.63 eV, which makes the least direct gap 2.74 eV, as in HSE06. The band gap in HSE06 is 2.63 eV, and without phonons nothing is absorbed between the two.", "The transition across r²SCAN+U's least direct gap, at Γ, is forbidden or nearly so: its Kane energy 2|p|²/m is under 0.01 eV. The first transition at that point whose mean Kane energy is 1 eV or more lies 2.75 eV higher.", "Direct absorption that is under 1 per μm, but can still matter in a thick piece, begins at the least direct gap of 2.74 eV.", "Some polarisation reaches 1 per μm at 3.16 eV, and at 3.63 eV all of them do, a spread of 0.47 eV. By axis, it is first reached at 3.16 eV along a, 3.55 eV along b and 3.63 eV along c.", "Up to 10 eV, the mean ε₂, smoothed by 0.1 eV, has peaks of 2.8 at 6.8 eV and 4.6 at 9.6 eV.", "The mean index rises by 0.0342 from 656 to 486 nm, for an Abbe number of 26.7, which doesn't count, since the crystal absorbs at or near those wavelengths.", "Sunlight (AM1.5G) offers 4.7 mA/cm² above the band gap of 2.63 eV, of which a film 500 nm thick on a mirror, with no reflection at its front, absorbs 1.0 by direct transitions. With only the radiative loss of a perfect absorber with that gap, a film's efficiency would be 2.1%."]}, "run_times": {"this_property": ["HSE06 single point with band energies (12 atoms, 64 k-points, bands at 1 k-point, spin-polarised): 37 s on 16 vCPUs (AMD EPYC).", "r²SCAN+U single point with independent-particle optics (12 atoms, 240 k-points, 120-point k-mesh for the optics, 101 bands, k·p interpolation between the k-points, spin-polarised): 36 s on 16 vCPUs (AMD EPYC).", "r²SCAN+U single point with independent-particle optics (12 atoms, 240 k-points, 1 k-point for the optics, 28 empty bands, spin-polarised): 38 s on 16 vCPUs (AMD EPYC).", "Together these used 30 vCPU-minutes."]}}